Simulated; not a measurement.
{"formula": "LaInS3", "space_group": "Pnma", "property": "point defect", "of": {"defect": "Sn on In's site"}, "method": {"name": "HSE06 supercell at one k-point, with the atoms held where r²SCAN left them after a search in PBEsol, and corrected for its size", "program": "VASP 6.6.1, with our DFT code for the band gap and the permittivities, and pydefect 0.10.1 for the correction"}, "notes": ["Charges from +1 to −1 were calculated, in a supercell of 80 atoms whose images lie 11.4 Å apart. There, at one mean-value k-point, away from Γ, VASP relaxed eleven defect structures with PBEsol, and then, with r²SCAN, the best at each charge that the defect held. A relaxation stops, often at its first step in the second functional, once it is predicted to gain under 4 meV more in the first or 8 meV in the second, and that gain is counted. One that runs out of steps may have up to 50 meV left. The size correction (after Kumagai and Oba) uses a static permittivity of 24 to 25 by axis.", "Only the nearest neighbours are listed, so longer bonds may be left out.", "The remaining notes are on the crystal's structure and ground state.", "The gap in r²SCAN is typically 20 to 30% too narrow, by our tests."], "caution": "Some of these results are doubtful; see the notes after them.", "values": {"host_band_gap_eV": 1.79, "stable_charges": null, "transition_levels": [{"charges": "+1/-1", "above_valence_band_eV": null, "below_conduction_band_eV": null}]}, "structure": {"cell": {"a": 8.061, "b": 4.034, "c": 13.656}, "sites": [["La", "4c", 0.0942, 0.25, 0.1692], ["In", "4c", 0.3387, 0.25, 0.9414], ["S", "4c", 0.1824, 0.25, 0.783], ["S", "4c", 0.3491, 0.25, 0.5118], ["S", "4c", 0.4756, 0.25, 0.1151]], "relaxed_in": "r²SCAN", "starting_structure": "a calculated one from the Open Quantum Materials Database"}, "ground_state": {"method": "r²SCAN", "program": "our DFT code", "energy_above_hull_meV_per_atom": 20, "magnetic_order": "none"}, "notes_on_the_results": {"notes": ["VASP then ran HSE06 on four of the defect's structures and on the perfect cell, with the atoms held. Those are the states that were stable in r²SCAN or might become so, and the hybrid hasn't tested any other charge. The valence-band top is the perfect cell's highest level, moved by r²SCAN's step from its k-point to the true top, and the gap of 1.8 eV is HSE06's by our DFT code.", "As the Fermi level rises through the gap, the defect's charge seems to go from +1 to −1. (+1/−1) isn't settled: at a charge of 0, the study in r²SCAN, with self-interaction taken out, traps its electron, and the hybrid binds it less than that study does, and by under 0.6 eV if at all, on a structure from that study. Whatever that state's energy, the charges +1 and −1 cross 1.46 eV above the valence-band top and 0.33 eV below the conduction-band bottom, so the donor level is at least that deep. The charge of −1 may not be stable at all, since the state at a charge of 0 may lie lower.", "Counting from the valence-band top, the study from r²SCAN's energies, in the same gap, has (+1/0) at 1.32 eV; (0/−1) unsettled at 1.61 eV. That study's energy at a charge of 0 isn't plain r²SCAN's, whose self-interaction tends to spread a carrier. The trapped electron's energy is taken from its orbital, as calculated in the same structure without that carrier. Not all of that study's levels are settled.", "At a charge of +1, it has 6 S at 2.46 to 2.64 Å, where In had 6 S at 2.50 to 2.70 Å. At a charge of −1, it has 6 S at 2.60 to 2.84 Å, where In had 6 S at 2.50 to 2.70 Å.", "With self-interaction taken out, the study in r²SCAN traps an electron 0.47 eV from the conduction-band bottom, at a charge of 0. Methods can differ by half an eV or more on such a carrier, even on one structure.", "Much of the conduction-band bottom lies on La, whose 4f levels r²SCAN misplaces, so the defect's levels are less sure than usual.", "These further numbers aren't settled. A state at a charge of 0 isn't counted, since a carrier is bound less than in r²SCAN with its self-interaction taken out. If it is counted, then by HSE06's own states, at +1, 0 and −1, the metastable (+1/0) lies 0.29 eV below the conduction-band bottom."], "on_the_method": {"known_error": "Twenty donors' levels were 0.13 eV from measured ones on average, but the eight deeper than 0.1 eV were 0.3 off and the worst 1.2."}}, "run_times": {"this_property": ["Our DFT code, r²SCAN single point (20 atoms, 24 k-points): 8 s on 4 vCPUs (AMD EPYC 9R45).", "Our DFT code, HSE06 single point with band energies (20 atoms, 32 k-points, bands at 2 k-points): 3.7 min on 32 vCPUs (Intel Xeon).", "Our DFT code, r²SCAN single point with band energies (20 atoms, 48 k-points, bands at 4 k-points): 32 s on 4 vCPUs (Intel Xeon Platinum 8488C).", "Our DFT code, r²SCAN DFPT Γ-point phonons, permittivity and Born charges with their ground state (20 atoms, 36 k-points, further k-points of its own for the field's response): 98 s on 16 vCPUs (AMD EPYC).", "pydefect, finite-size charge corrections, 18 runs: 2 to 4 s each on 4 vCPUs, summing to 45 s.", "Its runs, timed or not, include those on the perfect crystal, and the semilocal search for the defect's structures."]}}